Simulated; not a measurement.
{"formula": "La5In", "space_group": "Cmmm", "property": "Bader charges", "method": {"name": "r²SCAN, with Bader's analysis of the density", "program": "our DFT code", "known_error": "In our tests on over 100 crystals, our DFT code's and VASP's mean charges of an element differed by 0.01 e in the median, and by about 0.3 e at most, in perchlorates, where our DFT code's match a calculation with all the electrons."}, "notes": ["Sites are numbered by element in the order of the structure's list, and are given only where an element's atoms differ by 0.05 e or more.", "A Bader charge is not an oxidation state: in a salt it's usually smaller, and in an alloy it also counts how the atoms share the space.", "Our own script averages the atoms' charges, and gives any maximum of the density on a bond between two like atoms of a non-metal or metalloid to those atoms.", "Electrons between the atoms, as in an electride, count as an atom's unless the density has a maximum there."], "structure": {"cell": {"a": 5.029, "b": 16.082, "c": 5.066}, "sites": [["La", "2a", 0, 0, 0], ["La", "4i", 0, 0.3445, 0], ["La", "4j", 0, 0.167, 0.5], ["In", "2c", 0.5, 0, 0.5]], "relaxed_in": "r²SCAN", "starting_structure": "a calculated one from the Alexandria database"}, "values": {"mean_charges_e": {"La": 0.32, "In": -1.61}, "charges_of_unlike_sites_e": {"La1": 0.5, "La2": 0.37, "La3": 0.19}, "mean_basin_volumes_Å3": {"La": 32.9, "In": 40.2}}, "ground_state": {"method": "r²SCAN", "program": "our DFT code", "energy_above_hull_meV_per_atom": 39, "magnetic_order": "none"}, "run_times": {"this_property": ["Our DFT code, r²SCAN single point with Bader charges (6 atoms, 400 k-points): 20 s on 4 vCPUs (AMD EPYC)."]}}